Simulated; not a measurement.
{"film": "amorphous In–Ga–Zn oxide (In:Ga:Zn = 3:2:1)", "defect": "one H in an oxygen vacancy", "method": "Plane-wave PAW DFT in VASP 6.6.1, with the potentials In_d, Ga_d_GW, Zn, O and H, at 450 eV, in a periodic amorphous cell of about 72 metal atoms, made self-consistent at the one k-point (¼, ¼, ¼). Each run begins with a rough one in PBEsol, which in a charged cell gives a BRMIX warning, as it starts from neutral atoms. Every run is a single point at a structure that r²SCAN relaxed in our DFT code, in a cell that a learned potential had quenched. A defect's structure is a minimum from a search about one site. It needn't be the lowest there, nor its charge the stable one. The cell has one defect for about 100 O, and a uniform background cancels any charge. Its O are matched to the perfect film's by the least movement, which also names any vacant site, and a distance from the defect is from the nearest of that site and its H. r²SCAN and LAK are meta-GGAs, and HSE06 is a screened hybrid. A quadrupole coupling, as NMR sees it, is C_Q = eQV_zz/h, where V_zz is the largest principal value in size of the electric field gradient at the nucleus, with the atoms at rest and no spin. η is that tensor's asymmetry, from 0 to 1, and near 1 the sign of C_Q means little. Q is 2.85783 for ²H, −25.58 for ¹⁷O, 772 for ¹¹⁵In, 107 for ⁷¹Ga and 122 for ⁶⁷Zn, in mb (Pyykkö, Mol. Phys. 116, 1328, 2018), the last good to 8%. The cores are frozen, so their polarisation is left out. The atoms described are any H, any hydroxyl's O, the nearest metal to any H on metal and, where electrons are trapped, the nearby metal or pair of metals whose spheres gain most s electrons in r²SCAN. Beside an H, those must also match the metals that hold the electrons in our DFT code. If that leaves no O or no metal, the most changed one is added, which is that within 4 Å whose 1s level the defect moves most, up or down. In, Ga and Zn count as bonded to O within 2.65, 2.35 and 2.5 Å, and to H within 2.45, 2.2 and 2.25, and H to O within 1.3.", "film's_making": "The film is modelled by 8 cubic, periodic and stoichiometric cells of 174 atoms, with no surface and no hydrogen of their own. A learned potential cooled each from a melt, at 10 K/ps from 1,900 to 700 K, at no pressure. r²SCAN relaxed the cells to zero pressure, though a cube keeps a shear stress of about 1 GPa, and aged them: it put a vacancy (neutral, and +2) or a proton at each O, or a hydride beside each metal atom, relaxed, undid that and relaxed again, and kept any form that was over 0.04 eV lower with no O–O or metal–metal bond. A wider search can still find lower ones. A sputtered or ALD film isn't made so, and its structure may differ.", "known_errors": "Against PySCF's r²SCAN with all electrons in 11 small molecules, the gradients at In, Ga and Zn were on average 10 to 12% too small with the usual potentials, and 2 to 4% with semicore ones, which free the next s and p shells. With either they were about 4% too small at O, and 3% too large at H. In four cells of amorphous InGaZnO₄, semicore potentials raised In's by 10%, Ga's by 9% and Zn's by 4%. No value here is corrected for that. In five defects' cells with the usual potentials, a cutoff of 600 eV or four k-points moved an element's in r²SCAN by under 1% on average. No larger cell was tried, and no second code has repeated a film.", "lab_check": "Against seven measured couplings of Zn, Ga and O in crystalline oxides and hydroxides, r²SCAN's median miss was 20%, which misses our bar of 15%, LAK's 20% and HSE06's 18%. r²SCAN's were 20 to 26% too small at three Ga, 43% at the one Zn, and up to 17% too large at three O. With semicore potentials, which we tried afterwards, its median miss was 18%. We found none at In or H, or in a film.", "series": "Quadrupole couplings: single H atoms in oxygen vacancies in amorphous In–Ga–Zn oxide (In:Ga:Zn = 3:2:1)", "cell": {"name": "cell 7, site 76", "atoms_with_no_defect": "In36 Ga24 Zn12 O102", "side_Å": 13.07, "film's_density_g/cm³": 6.15}, "charge": "−1", "hydrogen_is": "H on metal", "metals_about_the_vacant_site_in_the_perfect_film": "In3", "atoms_within_4_Å_of_the_defect_or_described_below,_by_their_numbers_in_this_cell,_xyz_in_Å": "the vacant site: 0.75 -0.46 -0.81; H 173: 0.00 0.00 0.00; In 27: -1.04 0.06 1.56; In 31: 2.05 -1.86 -1.17; In 34: 0.29 1.90 -0.59; In 14: -0.23 -0.76 -2.53; O 81: 2.62 -0.92 0.71; O 88: -1.67 1.54 -1.22; O 123: -0.32 2.11 1.62; O 112: 0.64 -0.24 2.78; O 83: 0.39 1.48 -2.91; O 93: 2.35 2.01 -0.66; O 97: -1.98 -1.81 1.50; O 147: -1.83 -2.09 -1.87; O 132: -0.10 -3.62 -0.52; Ga 45: 1.88 -1.50 2.28; O 133: -3.06 0.69 1.19; In 25: 3.64 0.93 0.54; O 171: 3.36 -2.08 -2.81; O 98: 0.09 -2.37 -3.96; O 106: 4.59 -0.11 -1.03; In 11: -2.23 -3.22 -0.04; O 131: 2.74 -3.83 -0.43; O 135: 0.07 3.93 -0.29; O 154: -1.93 -0.01 -3.69", "about_this_form": ["Its H is bonded as at charge +1, and metals nearby trap the two further electrons. Except in Ga-rich films with no In, such forms nearly always lie over their site's form at +1 in HSE06, even with the Fermi level at the conduction edge."], "nuclei": [{"nucleus": "²H of atom 173", "is": "an H on metal", "neighbours_(and_how_many_O_each_metal_has)": "In at 1.87 Å (5 O), In at 2.01 Å (5 O); nearest O at 2.58 and 2.68 Å", "C_Q_MHz": {"r²SCAN": 0.036, "LAK": 0.037, "HSE06": 0.037}, "η": {"r²SCAN": 0.81, "LAK": 0.82, "HSE06": 0.79}}, {"nucleus": "¹⁷O of atom 88", "is": "the most changed O within 4 Å", "neighbours_(and_how_many_O_each_metal_has)": "In at 2.06 Å (5 O), In at 2.09 Å (5 O), In at 2.10 Å (6 O)", "from_the_defect_Å": 2.58, "in_the_perfect_film": "In at 2.11 Å (5 O), In at 2.15 Å (6 O), In at 2.22 Å (6 O), In at 2.40 Å (6 O)", "moved_from_there_Å": 0.36, "in_the_perfect_film_in_r²SCAN": {"C_Q_MHz": -2.82, "η": 0.43}, "C_Q_MHz": {"r²SCAN": -3.59, "LAK": -3.29, "HSE06": -3.81}, "η": {"r²SCAN": 0.84, "LAK": 0.75, "HSE06": 0.91}}, {"nucleus": "¹¹⁵In of atom 27", "is": "the nearest metal to an H on metal", "neighbours": "O at 2.10, 2.10, 2.15, 2.17 and 2.43 Å; H at 1.87 Å; nearest metal In at 3.12 Å", "from_the_defect_Å": 1.87, "in_the_perfect_film": "O at 2.06, 2.09, 2.11, 2.14 and 2.32 Å; nearest metal In at 3.26 Å", "moved_from_there_Å": 0.11, "in_the_perfect_film_in_r²SCAN": {"C_Q_MHz": 454, "η": 0.38}, "C_Q_MHz": {"r²SCAN": -149, "LAK": -147, "HSE06": -156}, "η": {"r²SCAN": 0.75, "LAK": 0.75, "HSE06": 0.74}}, {"nucleus": "¹¹⁵In of atom 31", "is": "a metal with a share of the trapped electrons", "neighbours": "O at 2.11, 2.18 and 2.21 Å; nearest metal In at 2.88 Å", "from_the_defect_Å": 1.95, "in_the_perfect_film": "O at 2.08, 2.10, 2.13, 2.14 and 2.37 Å; nearest metal Ga at 2.93 Å", "moved_from_there_Å": 0.58, "s_electrons_gained_in_r²SCAN": 0.15, "in_the_perfect_film_in_r²SCAN": {"C_Q_MHz": 275, "η": 0.82}, "C_Q_MHz": {"r²SCAN": 323, "LAK": 327, "HSE06": 338}, "η": {"r²SCAN": 0.39, "LAK": 0.46, "HSE06": 0.4}}, {"nucleus": "¹¹⁵In of atom 14", "is": "a metal with a share of the trapped electrons", "neighbours": "O at 2.17, 2.19, 2.19 and 2.36 Å; nearest metal In at 2.88 Å", "from_the_defect_Å": 2.01, "in_the_perfect_film": "O at 2.08, 2.13, 2.14, 2.15, 2.39 and 2.40 Å; nearest metal In at 3.10 Å", "moved_from_there_Å": 0.33, "s_electrons_gained_in_r²SCAN": 0.11, "in_the_perfect_film_in_r²SCAN": {"C_Q_MHz": -232, "η": 0.43}, "C_Q_MHz": {"r²SCAN": -237, "LAK": -250, "HSE06": -254}, "η": {"r²SCAN": 0.71, "LAK": 0.67, "HSE06": 0.71}}], "other_atoms_within_4_Å": {"columns": "the atom (and its neighbours), its distance from the defect in Å, C_Q in MHz in the perfect film in r²SCAN, the same here in r²SCAN, LAK and HSE06, and η here in r²SCAN", "rows": ["In 34 (5 O and 1 H, was 6 O) 2.01 224 252 250 264 0.64", "O 81 (In2Ga) 2.46 5.06 5.95 5.52 6.20 0.06", "O 123 (In3Ga) 2.68 -3.01 1.99 -1.82 2.14 0.96", "O 112 (In2Ga) 2.86 3.68 3.38 3.19 3.51 0.71", "O 83 (In4) 2.88 -2.95 -2.89 -2.62 -3.14 0.66", "O 93 (In2Zn) 2.95 4.46 4.37 3.98 4.63 0.21", "O 97 (In3Ga) 3.07 -2.52 1.58 1.45 1.66 0.77", "O 147 (In4) 3.24 -1.90 1.72 1.53 1.84 0.77", "O 132 (In2Ga) 3.29 -4.94 -4.43 -4.23 -4.65 0.84", "Ga 45 (4 O) 3.31 14.0 18.0 18.0 18.6 0.52", "O 133 (In4) 3.36 -2.22 -2.13 -2.07 -2.19 0.80", "In 25 (5 O) 3.48 129 -100 -99 -107 0.61", "O 171 (InGaZn) 3.66 5.83 5.99 5.55 6.20 0.38", "O 98 (In2Ga) 3.74 5.93 5.42 -5.07 5.62 0.92", "O 106 (In2Ga, was In3Ga) 3.87 3.70 5.93 5.55 6.17 0.42", "In 11 (6 O) 3.91 -127 -128 -128 -136 0.94", "O 131 (In2Ga2) 3.93 3.42 2.38 2.28 2.51 0.75", "O 135 (InGaZn) 3.94 4.65 4.58 4.21 4.84 0.26", "O 154 (In3Ga) 3.96 3.10 2.68 2.49 2.87 0.79"]}, "run_times": ["r²SCAN ground state, with core levels and field gradients, in VASP, 2 runs (174 atoms): 727 to 1,096 s each on 16 vCPUs (AMD EPYC, Intel Xeon).", "LAK ground state, with core levels and field gradients, in VASP (174 atoms): 874 s on 16 vCPUs (AMD EPYC).", "HSE06 ground state, with core levels and field gradients, in VASP (174 atoms): 3,061 s on 16 vCPUs (Intel Xeon)."]}